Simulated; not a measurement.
{"formula": "Mg3Se2S", "space_group": "Cc", "property": "spin–orbit splittings at the band edges", "method": {"name": "r²SCAN with spin–orbit coupling", "program": "dft", "known_error": "In our tests on 11 semiconductors with no atom heavier than tellurium, r²SCAN's split-off energies were typically 5% under the measured ones (in Carrier and Wei, arXiv:cond-mat/0403409), while its gaps are usually too narrow, and its spin splittings have had only one test against measurement (Sakano et al., arXiv:1205.3005)."}, "notes": ["The bands, and so the gap, were made self-consistent with spin–orbit coupling, with no atom moved.", "The remaining notes are on the crystal's structure and ground state.", "The gap in r²SCAN+rVV10 is typically 20 to 30% too narrow, by our tests."], "values": {"r²SCAN_gap_without_the_coupling_eV": 3.54, "r²SCAN_gap_with_the_coupling_eV": 3.45, "valence_top_at": "Γ", "conduction_bottom_at": "Γ", "valence_spin_splitting_meV": 0, "valence_spin_splitting_coefficient_α_eV_Å": "under 0.05", "conduction_spin_splitting_meV": 0, "conduction_spin_splitting_coefficient_α_eV_Å": "under 0.05"}, "structure": {"cell": {"a": 7.143, "b": 12.378, "c": 7.138, "beta": 109.41}, "sites": [["Mg", "4a", 0, 0.0774, 0], ["Mg", "4a", 0.0032, 0.2436, 0.5133], ["Mg", "4a", 0.0177, 0.4162, 0.0137], ["Se", "4a", 0.3811, 0.0838, 0.1337], ["Se", "4a", 0.3824, 0.2525, 0.6336], ["S", "4a", 0.3819, 0.4186, 0.1342]], "relaxed_in": "r²SCAN+rVV10", "starting_structure": "a calculated one from the Alexandria database"}, "ground_state": {"method": "r²SCAN+rVV10", "program": "dft", "energy_above_hull_meV_per_atom": 39, "magnetic_order": "none"}, "notes_on_the_results": {"notes": ["Without the coupling, the valence edge at Γ has three levels within 68 meV. With it, the second pair of levels there lies 43 meV lower than the first, and the third 330 meV lower. The closest fit to one threefold level has a split-off energy of 305 meV. That doesn't count as a value, since without the coupling another level lies 345 meV lower, and the coupling here may be strong enough to mingle the two.", "Without the coupling, the conduction edge isn't a threefold level that lies clear of the other bands, so it gets no split-off energy.", "Spins at the valence edge: the band's two branches lie within 1 meV of each other. Near Γ they have no splitting that is linear in k, or one with a coefficient under 0.05 eV Å.", "Spins at the conduction edge: the band's two branches lie within 1 meV of each other. Near Γ they have no splitting that is linear in k, or one with a coefficient under 0.05 eV Å."]}, "run_times": {"this_property": ["r²SCAN single point, 2 runs (12 atoms): 12 s (36 k-points) and 19 s (135 k-points) on 4 vCPUs.", "r²SCAN single point with band energies (12 atoms, 36 k-points, bands at 78 k-points): 13 s on 16 vCPUs (AMD EPYC).", "r²SCAN single point with band energies (12 atoms, 36 k-points, bands at 13 k-points): 13 s on 4 vCPUs (AMD EPYC).", "r²SCAN+SOC single point with band energies (12 atoms, 36 k-points, with a search for the band edges): 4.2 min on 16 vCPUs (AMD EPYC).", "Together these used 73 vCPU-minutes."]}}